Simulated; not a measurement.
{"material": "W₅Si₃ on InP(110)", "family": "metallic compounds on III–V and II–VI semiconductors", "design": {"semiconductor": "InP", "face": "(110)", "contact": "W5Si3"}, "name": "W₅Si₃ on InP(110)", "semiconductor": "InP", "semiconductor_face": "(110)", "contact": "W5Si3", "contact_structure": "W₅Si₃ type", "contact_space_group": "I4/mcm", "spin": "none, so any magnetic order is left out", "terminating_element": null, "segregated_element": null, "method": "Periodic cells of alternating semiconductor and contact, each with two interfaces and its own orientation of the contact, which takes the strain. The learned potential PET-MAD chose each cell's endings and arrangement. Our DFT code then relaxed all but the semiconductor's middle in r²SCAN (PAW, 480 eV). A barrier joins r²SCAN's Fermi level to the bulk's HSE06 band edges through the electrostatic potential in that middle, with spin–orbit coupling in the valence edge. It and the interface energy are means of the cell's two interfaces. The interface energy is against the bulk semiconductor and the strained contact, whose strain energy is the learned potential's, at the chemical potentials given, which are in the middle of any range that is left free, and against the pure element for any added atoms. That with no reservoir has each cell at the potentials that favour it least, of those that the two crystals allow. A relaxation has settled once its forces are under 0.12 eV/Å and the next step promises under 0.03 eV, or once they are under 0.35 eV/Å and two steps have gained under 0.03 eV.", "check_against_measurements": {"summary": "This method failed its comparison with measurements on such contacts. Against 47 published barriers of cleanly laid contacts on III–V crystals, nearly all pure metals and two on an antimony-covered face, it was 0.30 eV off (root mean square), and 0.19 eV too low on average. The difference between two contacts on one crystal was 0.22 eV off, which is worse than the 0.17 eV of predicting none, though the difference between two semiconductors under one metal did beat that. These compounds, the ordered alloys and interface energies are unchecked. So these values are this method's, and aren't known to be a real contact's.", "properties": {}}, "notes": ["with one cell, the barrier is that of the arrangement found, and another search could give a different one", "every interface is clean and at 0 K; the search lets the outer 3 to 4 Å of each crystal mix, which for a reactive metal can take up most or all of the contact, as that may be only 11 Å thick", "the search is short and can miss the lowest arrangement, and the barriers have no image lowering or band bending", "the k-mesh is shifted to leave out the zone's centre, so states at a band's very edge aren't sampled; a negative barrier means that the Fermi level lies in the band, and its size is rough", "VASP supplied the band edges' small steps from the k-mesh to the true extrema, and the spin–orbit shift"], "electron_barrier_eV": 0.27, "hole_barrier_eV": 1.07, "hse06_band_gap_eV": 1.34, "interface_energy_J_per_m2": 1.55, "interface_energy_with_no_reservoir_J_per_m2": 1.65, "values_are": "means over the cells", "cells_without_a_result": 0, "barrier_standard_error_eV": 0.14, "barrier_standard_error_is": "from the 0.14 eV by which such a contact's cells usually scatter", "chemical_potentials_against_the_elements_eV": {"In": -0.38, "P": -0.38, "W": -0.13, "Si": -0.21}, "cells": [{"contact_face": "(110)", "contact_strains_percent": [0.2, -2.4], "area_angstrom2": 98.6, "formula": "In53P53Si42W60", "electron_barrier_eV": 0.27, "hole_barrier_eV": 1.07, "interface_energy_J_per_m2": 1.55, "rough_electron_barriers_at_the_semiconductors_upper_and_lower_faces_from_the_field_in_its_middle_eV": [0.16, 0.38], "k_mesh": [4, 2, 1], "largest_force_eV_per_angstrom": 0.071, "relaxation_settled": true, "thickest_mixed_layer_angstrom": 0.0, "contact_atoms": 102, "contact_atoms_over_3.6_angstrom_from_the_semiconductors": 72, "structure_from_the_learned_potential": {"lattice_angstrom": [[4.174, 5.904, 0.0], [-12.523, 5.904, 0.0], [-3.69, 4.594, 43.023]], "species": ["W", "W", "W", "W", "W", "W", "Si", "W", "Si", "W", "W", "W", "Si", "W", "W", "Si", "Si", "Si", "Si", "Si", "Si", "P", "P", "P", "In", "In", "In", "P", "In", "In", "In", "P", "P", "P", "In", "In", "P", "P", "In", "P", "In", "P", "In", "P", "In", "In", "P", "In", "P", "In", "P", "In", "In", "In", "In", "P", "P", "P", "P", "In", "In", "In", "In", "P", "P", "P", "P", "In", "In", "In", "In", "P", "P", "P", "P", "In", "In", "In", "In", "P", "P", "P", "P", "In", "In", "In", "In", "P", "P", "P", "P", "In", "In", "In", "In", "P", "P", "P", "P", "P", "P", "In", "In", "In", "In", "P", "P", "In", "In", "P", "P", "P", "P", "In", "In", "P", "P", "In", "In", "In", "In", "P", "P", "In", "In", "P", "P", "Si", "Si", "Si", "Si", "Si", "Si", "W", "Si", "W", "W", "W", "Si", "W", "W", "Si", "W", "W", "W", "W", "W", "W", "Si", "Si", "Si", "W", "W", "W", "Si", "Si", "Si", "W", "W", "W", "W", "W", "W", "W", "W", "W", "Si", "Si", "Si", "W", "W", "W", "W", "W", "W", "Si", "Si", "Si", "Si", "Si", "Si", "W", "W", "W", "W", "W", "W", "Si", "Si", "Si", "W", "W", "W", "W", "W", "W", "Si", "Si", "Si", "W", "W", "W", "Si", "Si", "Si", "W", "W", "W"], "cartesian_positions_angstrom": [[-10.211, 6.356, -16.992], [-9.885, 9.575, -16.984], [-0.473, 4.497, -16.925], [-7.104, 5.604, -16.914], [-0.183, 7.629, -16.893], [-3.236, 8.344, -16.895], [-2.367, 3.01, -15.998], [-7.649, 8.158, -16.0], [-5.183, 6.993, -15.994], [2.018, 6.168, -15.957], [-5.446, 9.71, -15.962], [0.111, 1.993, -15.912], [-7.894, 10.852, -15.875], [-2.63, 5.87, -15.868], [-4.877, 4.207, -15.836], [-10.062, 7.949, -14.984], [-8.665, 6.075, -14.932], [-7.187, 4.034, -14.873], [1.154, 4.058, -14.806], [-0.257, 6.047, -14.762], [-1.711, 7.955, -14.686], [-0.447, 0.344, -14.226], [-3.528, 4.747, -13.853], [-8.8, 4.466, -13.362], [-6.932, 8.82, -13.357], [-1.346, 3.29, -13.257], [-9.747, 9.363, -12.68], [-2.049, 7.642, -11.854], [-0.126, 5.94, -11.762], [-3.982, 5.995, -11.601], [4.062, 5.898, -11.468], [-2.144, 1.513, -11.479], [-6.225, 7.293, -11.452], [-10.491, 7.331, -11.297], [-8.374, 5.96, -11.172], [-1.995, 8.831, -9.566], [-0.024, 4.506, -9.502], [-4.134, 4.5, -9.491], [-2.087, 2.97, -9.389], [-8.358, 10.301, -9.349], [-6.278, 8.81, -9.359], [-8.325, 4.314, -9.294], [2.01, 2.981, -9.26], [-2.063, 7.424, -7.376], [-0.012, 5.906, -7.335], [-4.134, 5.903, -7.334], [-2.091, 1.486, -7.307], [4.16, 5.905, -7.287], [-6.25, 7.349, -7.284], [-8.339, 5.894, -7.275], [-10.439, 7.353, -7.251], [-6.262, 8.855, -5.218], [-6.262, 2.952, -5.218], [-10.436, 8.855, -5.218], [-2.087, 2.952, -5.218], [-8.349, 4.428, -5.218], [-4.174, 4.428, -5.218], [-8.349, 10.331, -5.218], [0.0, 4.428, -5.218], [-8.349, 5.904, -3.131], [-4.174, 5.904, -3.131], [-12.524, 5.904, -3.131], [0.0, 5.904, -3.131], [-6.262, 7.38, -3.131], [-2.087, 7.38, -3.131], [-10.436, 7.38, -3.131], [-2.087, 1.476, -3.131], [-6.262, 8.855, -1.044], [-6.262, 2.952, -1.044], [-10.436, 8.855, -1.044], [-2.087, 2.952, -1.044], [-8.349, 4.428, -1.044], [-4.174, 4.428, -1.044], [-8.349, 10.331, -1.044], [0.0, 4.428, -1.044], [-8.349, 5.904, 1.044], [-4.174, 5.904, 1.044], [-12.524, 5.904, 1.044], [0.0, 5.904, 1.044], [-6.262, 7.38, 1.044], [-2.087, 7.38, 1.044], [-10.436, 7.38, 1.044], [-2.087, 1.476, 1.044], [-6.262, 8.855, 3.131], [-6.262, 2.952, 3.131], [-10.436, 8.855, 3.131], [-2.087, 2.952, 3.131], [-8.349, 4.428, 3.131], [-4.174, 4.428, 3.131], [-8.349, 10.331, 3.131], [0.0, 4.428, 3.131], [-8.349, 5.904, 5.218], [-4.174, 5.904, 5.218], [-12.524, 5.904, 5.218], [0.0, 5.904, 5.218], [-6.262, 7.38, 5.218], [-2.087, 7.38, 5.218], [-10.436, 7.38, 5.218], [-2.087, 1.476, 5.218], [-8.372, 10.271, 7.22], [-4.167, 4.371, 7.219], [-6.245, 8.883, 7.26], [-2.066, 2.939, 7.3], [-2.106, 8.85, 7.315], [2.044, 2.931, 7.325], [-8.344, 4.469, 7.387], [-0.008, 4.463, 7.4], [-4.207, 5.918, 9.198], [-8.345, 11.73, 9.259], [-6.246, 7.401, 9.324], [-2.048, 1.414, 9.394], [-10.497, 7.34, 9.442], [-2.132, 7.396, 9.453], [-8.346, 5.963, 9.509], [-0.029, 5.936, 9.54], [-4.22, 4.31, 11.12], [-8.366, 10.031, 11.15], [-2.025, 3.053, 11.303], [-6.118, 8.838, 11.417], [-2.217, 8.882, 11.568], [1.978, 2.822, 11.586], [-8.369, 4.593, 11.741], [0.037, 4.508, 11.753], [-3.603, 5.881, 12.982], [-8.491, 11.421, 13.129], [-5.762, 7.347, 13.446], [-2.725, 2.818, 13.762], [-8.222, 4.728, 14.174], [0.205, 4.738, 14.2], [1.628, 2.712, 14.279], [-2.588, 8.656, 14.309], [-1.223, 6.66, 14.364], [-9.558, 6.66, 14.385], [-7.195, 6.846, 15.388], [-1.802, 1.592, 15.39], [-4.924, 8.516, 15.439], [-2.158, 4.533, 15.418], [-4.468, 2.86, 15.457], [-7.491, 9.639, 15.515], [-11.881, 6.475, 15.507], [2.491, 4.837, 15.502], [-4.662, 5.612, 15.542], [-6.664, 4.356, 16.405], [0.029, 3.129, 16.409], [-9.403, 8.236, 16.44], [-9.69, 5.067, 16.458], [-2.766, 7.102, 16.455], [0.338, 6.268, 16.461], [-7.959, 6.327, 17.831], [1.783, 4.333, 17.839], [-1.018, 8.302, 17.843], [-5.379, 6.676, 17.853], [-8.158, 10.606, 17.908], [-2.592, 2.719, 17.759], [-4.186, 9.006, 17.851], [-11.144, 7.023, 17.853], [-1.426, 5.049, 17.823], [-6.771, 8.636, 17.881], [-1.202, 0.762, 17.887], [-3.992, 4.693, 17.861], [-9.68, 5.104, 19.219], [0.049, 3.136, 19.19], [-2.733, 7.084, 19.212], [-6.643, 4.323, 19.213], [-9.429, 8.236, 19.222], [0.306, 6.267, 19.192], [-7.465, 9.617, 20.178], [-1.925, 1.777, 20.134], [-4.682, 5.692, 20.154], [-7.193, 6.866, 20.253], [2.537, 4.894, 20.248], [-4.406, 2.927, 20.239], [-4.959, 8.448, 20.258], [-11.917, 6.481, 20.255], [-2.177, 4.501, 20.236], [-9.559, 6.672, 21.272], [0.181, 4.7, 21.253], [-2.602, 8.646, 21.262], [-8.162, 4.712, 21.274], [1.57, 2.732, 21.264], [-1.211, 6.672, 21.252], [-8.589, 8.827, 22.299], [1.151, 6.864, 22.266], [-5.794, 4.897, 22.287], [-6.349, 10.415, 22.297], [-0.792, 2.539, 22.273], [-3.565, 6.474, 22.285], [-6.08, 7.658, 22.385], [3.67, 5.667, 22.364], [-3.311, 3.736, 22.386], [-8.043, 6.287, 23.332], [1.704, 4.29, 23.313], [-1.091, 8.241, 23.3], [-11.08, 7.069, 23.327], [-1.336, 5.098, 23.296], [-4.131, 9.056, 23.321], [-9.361, 8.285, 24.73], [0.39, 6.302, 24.674], [-6.588, 4.374, 24.682], [-6.768, 8.644, 24.692], [-1.211, 0.758, 24.617], [-3.975, 4.699, 24.759], [-9.766, 5.073, 24.716], [-0.005, 3.056, 24.696], [-2.819, 7.031, 24.692], [-8.167, 10.595, 24.662], [-2.599, 2.723, 24.655], [-5.382, 6.668, 24.668]]}, "structure_relaxed_in_r2scan": {"lattice_angstrom": [[4.174, 5.904, 0.0], [-12.523, 5.904, 0.0], [-3.652, 4.571, 42.989]], "species": ["W", "W", "W", "W", "W", "W", "Si", "W", "Si", "W", "W", "W", "Si", "W", "W", "Si", "Si", "Si", "Si", "Si", "Si", "P", "P", "P", "In", "In", "In", "P", "In", "In", "In", "P", "P", "P", "In", "In", "P", "P", "In", "P", "In", "P", "In", "P", "In", "In", "P", "In", "P", "In", "P", "In", "In", "In", "In", "P", "P", "P", "P", "In", "In", "In", "In", "P", "P", "P", "P", "In", "In", "In", "In", "P", "P", "P", "P", "In", "In", "In", "In", "P", "P", "P", "P", "In", "In", "In", "In", "P", "P", "P", "P", "In", "In", "In", "In", "P", "P", "P", "P", "P", "P", "In", "In", "In", "In", "P", "P", "In", "In", "P", "P", "P", "P", "In", "In", "P", "P", "In", "In", "In", "In", "P", "P", "In", "In", "P", "P", "Si", "Si", "Si", "Si", "Si", "Si", "W", "Si", "W", "W", "W", "Si", "W", "W", "Si", "W", "W", "W", "W", "W", "W", "Si", "Si", "Si", "W", "W", "W", "Si", "Si", "Si", "W", "W", "W", "W", "W", "W", "W", "W", "W", "Si", "Si", "Si", "W", "W", "W", "W", "W", "W", "Si", "Si", "Si", "Si", "Si", "Si", "W", "W", "W", "W", "W", "W", "Si", "Si", "Si", "W", "W", "W", "W", "W", "W", "Si", "Si", "Si", "W", "W", "W", "Si", "Si", "Si", "W", "W", "W"], "cartesian_positions_angstrom": [[-10.249, 6.376, -16.993], [-9.94, 9.59, -16.978], [-0.461, 4.517, -16.904], [-7.13, 5.643, -16.932], [-0.23, 7.65, -16.892], [-3.236, 8.357, -16.88], [-2.406, 3.046, -15.997], [-7.7, 8.21, -15.952], [-5.202, 7.014, -15.958], [2.025, 6.167, -15.935], [-5.504, 9.767, -15.956], [0.036, 2.024, -15.916], [-7.943, 10.872, -15.876], [-2.674, 5.87, -15.858], [-4.851, 4.234, -15.824], [-10.128, 7.974, -14.987], [-8.683, 6.096, -14.963], [-7.194, 4.076, -14.911], [1.122, 4.074, -14.771], [-0.282, 6.076, -14.78], [-1.739, 7.974, -14.706], [-0.444, 0.338, -14.212], [-3.481, 4.704, -13.85], [-8.774, 4.508, -13.384], [-6.777, 8.68, -13.395], [-1.313, 3.239, -13.262], [-9.653, 9.283, -12.739], [-2.054, 7.671, -11.886], [-0.128, 5.95, -11.846], [-3.957, 5.979, -11.627], [4.043, 5.881, -11.451], [-2.144, 1.504, -11.489], [-6.212, 7.256, -11.41], [-10.506, 7.313, -11.296], [-8.389, 5.953, -11.155], [-1.973, 8.81, -9.573], [-0.017, 4.521, -9.535], [-4.12, 4.496, -9.496], [-2.067, 2.975, -9.396], [-8.361, 10.289, -9.341], [-6.274, 8.817, -9.351], [-8.307, 4.301, -9.288], [2.006, 2.974, -9.276], [-2.059, 7.419, -7.37], [-0.008, 5.896, -7.354], [-4.127, 5.895, -7.344], [-2.089, 1.489, -7.312], [4.16, 5.905, -7.292], [-6.245, 7.344, -7.279], [-8.338, 5.892, -7.285], [-10.441, 7.356, -7.252], [-6.262, 8.855, -5.218], [-6.262, 2.952, -5.218], [-10.436, 8.855, -5.218], [-2.087, 2.952, -5.218], [-8.349, 4.428, -5.218], [-4.174, 4.428, -5.218], [-8.349, 10.331, -5.218], [0.0, 4.428, -5.218], [-8.349, 5.904, -3.131], [-4.174, 5.904, -3.131], [-12.524, 5.904, -3.131], [0.0, 5.904, -3.131], [-6.262, 7.38, -3.131], [-2.087, 7.38, -3.131], [-10.436, 7.38, -3.131], [-2.087, 1.476, -3.131], [-6.262, 8.855, -1.044], [-6.262, 2.952, -1.044], [-10.436, 8.855, -1.044], [-2.087, 2.952, -1.044], [-8.349, 4.428, -1.044], [-4.174, 4.428, -1.044], [-8.349, 10.331, -1.044], [0.0, 4.428, -1.044], [-8.349, 5.904, 1.044], [-4.174, 5.904, 1.044], [-12.524, 5.904, 1.044], [0.0, 5.904, 1.044], [-6.262, 7.38, 1.044], [-2.087, 7.38, 1.044], [-10.436, 7.38, 1.044], [-2.087, 1.476, 1.044], [-6.262, 8.855, 3.131], [-6.262, 2.952, 3.131], [-10.436, 8.855, 3.131], [-2.087, 2.952, 3.131], [-8.349, 4.428, 3.131], [-4.174, 4.428, 3.131], [-8.349, 10.331, 3.131], [0.0, 4.428, 3.131], [-8.349, 5.904, 5.218], [-4.174, 5.904, 5.218], [-12.524, 5.904, 5.218], [0.0, 5.904, 5.218], [-6.262, 7.38, 5.218], [-2.087, 7.38, 5.218], [-10.436, 7.38, 5.218], [-2.087, 1.476, 5.218], [-8.376, 10.268, 7.219], [-4.17, 4.387, 7.234], [-6.244, 8.878, 7.276], [-2.069, 2.943, 7.31], [-2.104, 8.85, 7.329], [2.037, 2.925, 7.343], [-8.344, 4.471, 7.382], [-0.012, 4.471, 7.4], [-4.196, 5.923, 9.236], [-8.353, 11.728, 9.263], [-6.247, 7.404, 9.342], [-2.061, 1.413, 9.386], [-10.5, 7.334, 9.447], [-2.13, 7.415, 9.468], [-8.346, 5.955, 9.521], [-0.038, 5.94, 9.556], [-4.214, 4.314, 11.167], [-8.407, 10.043, 11.156], [-2.004, 3.067, 11.29], [-6.15, 8.859, 11.435], [-2.221, 8.874, 11.624], [1.976, 2.776, 11.633], [-8.391, 4.596, 11.758], [0.044, 4.506, 11.748], [-3.559, 5.974, 12.958], [-8.533, 11.415, 13.153], [-5.77, 7.343, 13.442], [-2.713, 2.806, 13.77], [-8.218, 4.72, 14.188], [0.207, 4.733, 14.206], [1.625, 2.691, 14.274], [-2.571, 8.675, 14.322], [-1.232, 6.653, 14.31], [-9.557, 6.661, 14.348], [-7.171, 6.837, 15.394], [-1.823, 1.585, 15.417], [-4.937, 8.498, 15.426], [-2.165, 4.512, 15.429], [-4.445, 2.84, 15.45], [-7.484, 9.63, 15.491], [-11.89, 6.493, 15.481], [2.466, 4.822, 15.5], [-4.662, 5.618, 15.526], [-6.66, 4.358, 16.405], [0.042, 3.115, 16.407], [-9.396, 8.219, 16.4], [-9.666, 5.069, 16.43], [-2.728, 7.081, 16.411], [0.288, 6.257, 16.454], [-7.962, 6.331, 17.817], [1.819, 4.338, 17.831], [-1.026, 8.306, 17.831], [-5.364, 6.666, 17.844], [-8.131, 10.601, 17.851], [-2.582, 2.71, 17.747], [-4.186, 8.988, 17.827], [-11.143, 7.012, 17.827], [-1.447, 5.06, 17.816], [-6.777, 8.62, 17.834], [-1.206, 0.751, 17.883], [-3.994, 4.684, 17.841], [-9.657, 5.096, 19.209], [0.086, 3.14, 19.154], [-2.717, 7.083, 19.196], [-6.662, 4.317, 19.193], [-9.448, 8.232, 19.201], [0.301, 6.265, 19.174], [-7.467, 9.616, 20.13], [-1.914, 1.781, 20.109], [-4.674, 5.687, 20.135], [-7.177, 6.861, 20.251], [2.559, 4.887, 20.252], [-4.39, 2.919, 20.221], [-4.973, 8.448, 20.252], [-11.923, 6.489, 20.254], [-2.177, 4.511, 20.223], [-9.552, 6.673, 21.251], [0.192, 4.699, 21.23], [-2.599, 8.643, 21.24], [-8.16, 4.709, 21.268], [1.575, 2.731, 21.256], [-1.198, 6.672, 21.242], [-8.573, 8.832, 22.268], [1.173, 6.858, 22.238], [-5.784, 4.888, 22.268], [-6.361, 10.418, 22.265], [-0.804, 2.54, 22.238], [-3.565, 6.48, 22.267], [-6.076, 7.654, 22.381], [3.675, 5.674, 22.384], [-3.31, 3.743, 22.376], [-8.064, 6.286, 23.32], [1.687, 4.283, 23.311], [-1.096, 8.236, 23.283], [-11.047, 7.082, 23.32], [-1.301, 5.093, 23.282], [-4.115, 9.059, 23.31], [-9.331, 8.293, 24.715], [0.417, 6.305, 24.66], [-6.568, 4.372, 24.665], [-6.749, 8.644, 24.665], [-1.187, 0.762, 24.662], [-3.954, 4.704, 24.748], [-9.765, 5.062, 24.696], [-0.01, 3.048, 24.669], [-2.834, 7.048, 24.664], [-8.162, 10.597, 24.683], [-2.605, 2.72, 24.642], [-5.39, 6.659, 24.659]]}}], "notes_on_the_results": {"notes": ["the search could add or remove atoms at the chemical potentials given, as if from a reservoir, and the interface energy includes what that gained; had the two crystals been their only source, with pure elements left over, the same cells would give 1.65 J/m², or less if those elements reacted in turn"]}, "run_times": ["structure search with the learned potential PET-MAD, 2 runs (201 to 208 atoms): 854 to 1,365 s each on 16 vCPUs (AMD EPYC, Intel Xeon).", "r²SCAN relaxation in our DFT code (208 atoms): 505 s on 16 vCPUs (AMD EPYC).", "r²SCAN single point in our DFT code (208 atoms): 230 s on 60 vCPUs (AMD EPYC)."]}